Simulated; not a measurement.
{"formula": "C11H10O4", "space_group": "P-1", "property": "band gap", "method": {"name": "HSE06, without phonons or spin–orbit coupling, but for the values that name the coupling", "program": "dft", "known_error": ""}, "notes": ["Coordinates of k are in the reciprocal axes of the conventional cell."], "structure": {"cell": {"a": 4.764, "b": 8.86, "c": 11.639, "alpha": 111.36, "beta": 91.62, "gamma": 95.35}, "sites": [["C", "2i", -0.0072, 0.093, 0.3382], ["C", "2i", 0.0018, 0.27, 0.3571], ["C", "2i", 0.2023, 0.0212, 0.7365], ["C", "2i", 0.2348, 0.685, 0.0337], ["C", "2i", 0.2157, 0.049, 0.4072], ["C", "2i", 0.2237, 0.3247, 0.2856], ["C", "2i", 0.2674, 0.2233, 0.1639], ["C", "2i", 0.3798, 0.4773, 0.3388], ["C", "2i", 0.3852, 0.5645, 0.8449], ["C", "2i", 0.4206, 0.4641, 0.7256], ["C", "2i", 0.4645, 0.2822, 0.102], ["H", "2i", 0.0447, 0.344, 0.4554], ["H", "2i", 0.037, 0.7398, 0.0376], ["H", "2i", 0.2067, 0.7078, 0.6709], ["H", "2i", 0.2012, 0.1488, 0.7506], ["H", "2i", 0.152, 0.103, 0.1204], ["H", "2i", 0.2826, 0.6619, 0.1177], ["H", "2i", 0.3679, -0.0115, 0.7858], ["H", "2i", 0.297, 0.3468, 0.6814], ["H", "2i", 0.3506, 0.5532, 0.4336], ["H", "2i", 0.372, 0.8772, 0.4403], ["O", "2i", 0.2146, 0.5349, 0.9286], ["O", "2i", 0.2139, 0.8927, 0.3867], ["O", "2i", 0.3891, 0.1552, 0.4803], ["O", "2i", 0.4616, 0.792, 0.0163]], "relaxed_in": "r²SCAN+rVV10", "starting_structure": "a measured one from the Crystallography Open Database"}, "values": {"band_gap_eV": 3.22, "gap_type": "indirect", "valence_top_at": "zone-boundary point k = (0.5, 0, 0)", "conduction_bottom_at": "zone-boundary point k = (0, 0, 0.5)", "least_direct_gap_eV": 3.35, "least_direct_gap_at": "zone-boundary point k = (0.5, 0, 0)", "band_gap_with_spin_orbit_eV": 3.22}, "ground_state": {"method": "r²SCAN+rVV10", "program": "dft", "energy_above_hull_meV_per_atom": 249, "band_gap_eV": 2.31, "magnetic_order": "none"}, "notes_on_the_results": {"notes": ["Spin–orbit coupling doesn't change the gap in r²SCAN on this structure, and so is taken not to change HSE06's.", "The remaining notes are on the crystal's structure and ground state.", "Its volume ends 6% smaller than in the measured structure from which it began. The calculation leaves out thermal and zero-point expansion."]}, "run_times": {"this_property": ["HSE06 single point with band energies (50 atoms, 30 k-points, bands at 6 k-points): 15 s on 32 vCPUs (AMD EPYC).", "r²SCAN single point, 2 runs (50 atoms): 8 s (24 k-points) and 21 s (96 k-points) on 16 vCPUs (AMD EPYC).", "r²SCAN single point with band energies, 2 runs (50 atoms, 24 k-points): 10 s (bands at 30 k-points) and 25 s (bands at 115 k-points) on 16 vCPUs (AMD EPYC).", "r²SCAN+SOC single point with band energies (50 atoms, 24 k-points, with a search for the band edges over many further k-points): 18 s on 16 vCPUs (AMD EPYC).", "Together these used 30 vCPU-minutes.", "Of these, the runs added for a study of the band edges with spin–orbit coupling (methods run: r²SCAN, r²SCAN+SOC) used 22 vCPU-minutes.", "A calculation may also rest on runs that weren't added for it."]}}